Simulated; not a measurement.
{"formula": "CaMgAg2Ga2", "space_group": "P-3m1", "property": "orbital make-up of the electronic states", "method": {"name": "r²SCAN, with Löwdin's projections of the states", "program": "our DFT code", "known_error": "In our tests on 61 crystals, our DFT code and VASP agreed within 0.05 eV on a centre and 1 point on a share nine times in ten, but another choice of orbitals often changes a share by 10 to 60% of itself, and typically moves a centre by 0.1 eV, or by 0.3 for an early metal's d and 0.7 for a metal's p."}, "notes": ["Our DFT code projects the states on free atoms' orbitals, made orthogonal by Löwdin's method, and our own script averages over energy, so counts and shares are approximate.", "A shell's centre is the mean energy of the middle 80% of its filled states, over all its element's atoms, and its marks are the means around their 10% and 90% points. Its count includes its share of the bonds, so a formally empty shell has one too.", "Energies are from the Fermi level, and states are counted down to −12 eV, or −17 for Ga 4s and Ga 4p. A shell may have gaps between its marks, so its centre is a mean and needn't be a level. Weight in a distant band can pull a mark far out, and the centre too.", "Densities of states are of both spins, and are converged to about 5%, except beside narrow peaks and in dips. Those at the Fermi level are averaged over about 0.1 eV, so beside a steep edge they take in its tail.", "The rest of the states lies in shells that aren't named, such as most elements' outer s, or in no orbital, as between the atoms. Most metals' empty p shells aren't projected on, so their neighbours' counts and shares take in part of that weight.", "The empty d shell of Ca is projected on for the shares, and not for the counts.", "The d shell of Ca is wide enough to take in part of the neighbours' states, so its weight at the Fermi level can be too high."], "structure": {"cell": {"a": 4.472, "c": 7.107}, "sites": [["Ca", "1a", 0, 0, 0], ["Mg", "1b", 0, 0, 0.5], ["Ag", "2d", "1/3", "2/3", 0.3123], ["Ga", "2d", "1/3", "2/3", 0.7217]], "relaxed_in": "r²SCAN", "starting_structure": "a calculated one from the Alexandria database"}, "values": {"filled_shells": {"Ag 4d": {"electrons_per_atom": 9.8, "centre_eV": -5.46, "lower_mark_eV": -6.2, "upper_mark_eV": -4.6}, "Ga 4s": {"electrons_per_atom": 1.6, "centre_eV": -6.34, "lower_mark_eV": -8.3, "upper_mark_eV": -2.0}, "Ga 4p": {"electrons_per_atom": 3.0, "centre_eV": -2.38, "lower_mark_eV": -5.9, "upper_mark_eV": -0.4}}, "states_at_the_fermi_level_per_eV_per_atom": 0.37, "mean_states_per_eV_per_atom_in_ranges_from_the_fermi_level": {"−1.5 to 0 eV": 0.38, "−0.3 to 0 eV": 0.35, "0 to 0.3 eV": 0.4, "0 to 1.5 eV": 0.36}, "shares_at_the_fermi_level_percent": {"Ga 4p": 58, "Ca 3d": 20, "Ag 4d": 5, "Ga 4s": 3, "the rest": 14}, "states_at_the_fermi_level_per_eV_per_atom_of_its_element": {"Ca 3d": 0.44, "Ag 4d": 0.058, "Ga 4s": 0.034, "Ga 4p": 0.64}}, "ground_state": {"method": "r²SCAN", "program": "our DFT code", "energy_above_hull_meV_per_atom": 68, "magnetic_order": "none"}, "notes_on_the_results": {"notes": ["Within 1.5 eV of the Fermi level the density of states, per eV and atom and averaged over about 0.1 eV, is highest (0.44) at −1.35 eV. Within 1.5 eV of the Fermi level it is lowest (0.28) at +1.00 eV."]}, "run_times": {"this_property": ["Our DFT code, r²SCAN single point with density of states, 2 runs (6 atoms, 405 k-points, 2,890-point k-mesh for the density of states): 11 s each on 16 vCPUs (AMD EPYC).", "Of these, the runs added for the analysis of the shells (methods run: r²SCAN) used 2.9 vCPU-minutes.", "Of these, the runs added for the analysis of the Fermi level (methods run: r²SCAN) used 2.9 vCPU-minutes.", "A calculation may also rest on runs that weren't added for it."]}}